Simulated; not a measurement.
{"formula": "Nb6Co16Ge7", "space_group": "Fm-3m", "property": "relaxed structure and formation energy", "method": {"name": "r²SCAN", "program": "dft", "known_error": "On magnetic metals in our tests, it missed measured formation enthalpies by 0.08 eV per atom and volumes by 2% on average. Its competing phases and elements may have used one too. Put on one zero, their energies agreed within 0.13 meV per atom in nine of ten, but about one magnetic run in fifty ended in another state."}, "notes": ["A learned potential took the relaxation's first steps, and DFT finished it. No distortion of lower symmetry was looked for, except any that an order of spins or orbitals brings, so the crystal may be unstable against one.", "The hull is built from a list of measured and predicted phases of these elements, in the same method. Most of those were relaxed by a learned potential and then loosely by DFT, which in a few left the potential's cell as it was.", "In our tests the cohesive energies of 22 transition metals missed by 0.4 eV per atom on average, and a compound carries its elements' errors in proportion.", "The states at the Fermi level are averaged over about 0.1 eV.", "A label such as Co1 counts that element's sites, in the structure's order.", "The formation energy is relative to bcc Nb, ferromagnetic fcc Co (lower in r²SCAN than its usual form) and diamond Ge.", "Our list of phases has no other structure of this formula, so none was compared.", "r²SCAN puts the magnetic metals Cr, Fe and Co too low in energy beside many of their compounds, so one that has been made can seem unstable, most of all where that element is among its competing phases. In our tests, the formation energies of CoSb, Co₂P, Zr₂Co, HfCo₂, FeGe, FeSi and Cr₃Si lay about 0.1 to 0.2 eV per atom above measured ones, but those of Pt's alloys with Cr or Fe (CrPt₃, FePt, FePt₃ and Fe₃Pt) lay about as far below.", "r²SCAN can give a metal moments that are too large, or that the real one lacks, and can choose the wrong order."], "values": {"formation_energy_eV_per_atom": -0.213, "energy_above_hull_meV_per_atom": 111, "cohesive_energy_eV_per_atom": 5.09, "band_gap_eV": 0.0, "states_at_fermi_level_per_eV_per_atom": 0.44, "unenhanced_sommerfeld_coefficient_mJ_per_K2_per_mol_of_atoms": 1.04, "density_g_per_cm3": 9.09, "volume_Å3_per_atom": 12.65, "magnetic_order": "antiferromagnetic", "kind_of_order_is_decided_in_this_method": true, "net_moment_μB_per_formula_unit": 0.0, "dimensions_of_bonding": 3, "is_polar": false, "nearest_neighbours_Å": {"Co–Ge": 2.32, "Nb–Co": 2.77}, "neighbours": {"Nb": "8 Co (4 at 2.77 and 4 at 2.79 Å), 4 Ge at 2.89 Å and 4 Nb at 3.25 Å", "Co1": "4 Ge (1 at 2.34 and 3 at 2.50 Å), 6 Co (3 at 2.53 and 3 at 2.71 Å) and 3 Nb at 2.79 Å", "Co2": "3 Ge at 2.32 Å, 6 Co (3 at 2.53 and 3 at 2.54 Å) and 3 Nb at 2.77 Å [icosahedron]", "Ge1": "8 Co at 2.34 Å [cube]", "Ge2": "8 Co (4 at 2.32 and 4 at 2.50 Å) and 4 Nb at 2.89 Å [icosahedron]"}, "lowest_mixture_of_other_formulas": [{"formula": "NbCoGe", "space_group": "F-43m", "share_of_atoms": 0.621, "formation_energy_eV_per_atom": -0.512, "structure_is_by_analogy": true}, {"formula": "Co", "share_of_atoms": 0.31}, {"formula": "CoGe", "space_group": "Pnma", "share_of_atoms": 0.069, "formation_energy_eV_per_atom": -0.104, "structure_is_by_analogy": true}], "energy_above_that_mixture_meV_per_atom": 111}, "structure": {"cell": {"a": 11.364}, "sites": [["Nb", "24e", 0.2977, 0, 0], ["Co", "32f", 0.1191, 0.1191, 0.1191], ["Co", "32f", 0.3289, 0.3289, 0.3289], ["Ge", "4a", 0, 0, 0], ["Ge", "24d", 0, 0.25, 0.25]], "relaxed_in": "r²SCAN", "before_relaxation": {"source": "a calculated one from the Materials Project", "space_group": "Fm-3m", "cell": {"a": 11.326}, "sites": [["Nb", "24e", 0.2965, 0, 0], ["Co", "32f", 0.1198, 0.1198, 0.1198], ["Co", "32f", 0.3325, 0.3325, 0.3325], ["Ge", "4a", 0, 0, 0], ["Ge", "24d", 0, 0.25, 0.25]]}}, "notes_on_the_results": {"notes": ["The relaxed crystal is itself among the listed phases, one from the Materials Project, and the Materials Project or the COD lists a sample in its space group."]}, "run_times": {"relaxation_and_ground_state": ["The learned potential PET-OMat, first guess at the structure, which DFT may not use (29 atoms): 7 s on 4 vCPUs (Intel Xeon).", "r²SCAN single point, 13 runs: from 13 s (29 atoms, 5×5×5 k-mesh, light settings) to 5.9 min (58 atoms, 64 k-points, spin-polarised, light settings) on 4 vCPUs, summing to 32 min.", "r²SCAN single point, 13 runs (spin-polarised): from 16 s (29 atoms, 128 k-points, light settings) to 6.1 min (58 atoms, 64 k-points, light settings) on 16 vCPUs, summing to 18 min.", "r²SCAN relaxation, 4 runs (spin-polarised): from 28 s (29 atoms, 5×5×5 k-mesh, 5 steps) to 4.0 min (58 atoms, 64 k-points, 5 steps) on 16 vCPUs (AMD EPYC), summing to 6.0 min.", "r²SCAN single point, 15 runs (spin-polarised, light settings): from 17 s (58 atoms, 64 k-points) to 5.5 min (29 atoms, 5×5×5 k-mesh) on one H100 GPU, summing to 29 min.", "r²SCAN single point, 7 runs (29 atoms, 5×5×5 k-mesh, spin-polarised, light settings): 4.0 to 22 min each on 4 vCPUs, summing to 78 min.", "r²SCAN single point, 16 runs (spin-polarised, light settings): from 2.3 min to 23 min (both of those: 29 atoms, 5×5×5 k-mesh) on 32 vCPUs, summing to 2.6 h.", "r²SCAN single point, 14 runs (spin-polarised, light settings): from 93 s to 7.5 min (both of those: 29 atoms, 5×5×5 k-mesh) on 16 vCPUs, summing to 65 min.", "r²SCAN single point, with its SCF unconverged, 7 runs (29 atoms, 5×5×5 k-mesh, spin-polarised, light settings): 8.8 to 24 min each on 4 vCPUs, summing to 1.7 h.", "r²SCAN single point, with its SCF unconverged, 12 runs (29 atoms, 5×5×5 k-mesh, spin-polarised, light settings): 4.7 to 17 min each on 16 vCPUs, summing to 2.1 h.", "r²SCAN single point with band energies (29 atoms, 6×6×6 k-mesh, bands at 29 k-points, spin-polarised): 59 s on 16 vCPUs (AMD EPYC).", "Together these used 155 vCPU-hours and 29 min of an H100."]}}